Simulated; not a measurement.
{"formula": "ZrWAl", "space_group": "Imma", "property": "relaxed structure and formation energy", "method": {"name": "r²SCAN", "program": "dft", "known_error": "On alloys and other crystals with few anions or none in our tests, it missed measured formation enthalpies by 0.05 eV per atom and volumes by 1.5% on average. Its competing phases and elements may have used any of our builds. Put on one zero, their energies agreed within 0.13 meV per atom in nine of ten, but about one magnetic run in fifty ended in another state."}, "notes": ["A learned potential took the relaxation's first steps, and DFT finished it. No distortion of lower symmetry was looked for, except any that an order of spins or orbitals brings, so the crystal may be unstable against one.", "The values with spin–orbit coupling rest on a further run, with no atom moved. All the others leave it out.", "The hull is built from a list of measured and predicted phases of these elements, in the same method. Most of those were relaxed by a learned potential and then loosely by DFT, which in a few left the potential's cell as it was.", "In our tests the cohesive energies of 22 transition metals missed by 0.4 eV per atom on average, and a compound carries its elements' errors in proportion.", "The states at the Fermi level are averaged over about 0.1 eV.", "The formation energy is relative to ω-Zr (lower in r²SCAN than its usual form), bcc W and fcc Al.", "Our list of phases has no other structure of this formula, so none was compared."], "structure": {"cell": {"a": 5.294, "b": 5.349, "c": 7.611}, "sites": [["Zr", "4e", 0, 0.25, 0.6193], ["W", "4c", 0.25, 0.25, 0.25], ["Al", "4a", 0, 0, 0]], "relaxed_in": "r²SCAN", "before_relaxation": {"source": "a calculated one from the Alexandria database", "space_group": "Imma", "cell": {"a": 5.31, "b": 5.368, "c": 7.631}, "sites": [["Zr", "4e", 0, 0.25, 0.6197], ["W", "4c", 0.25, 0.25, 0.25], ["Al", "4a", 0, 0, 0]]}}, "values": {"formation_energy_eV_per_atom": -0.288, "energy_above_hull_meV_per_atom": 83, "cohesive_energy_eV_per_atom": 6.04, "band_gap_eV": 0.0, "states_at_fermi_level_per_eV_per_atom": 0.75, "unenhanced_sommerfeld_coefficient_mJ_per_K2_per_mol_of_atoms": 1.77, "density_g_per_cm3": 9.31, "volume_Å3_per_atom": 17.96, "magnetic_order": "none", "formation_energy_with_spin_orbit_eV_per_atom": -0.283, "band_gap_with_spin_orbit_eV": 0.0, "states_at_fermi_level_with_spin_orbit_per_eV_per_atom": 0.79, "dimensions_of_bonding": 3, "is_polar": false, "nearest_neighbours_Å": {"W–W": 2.65, "Al–Al": 2.67, "Zr–Al": 3.1}, "neighbours": {"Zr": "6 Al (4 at 3.10 and 2 at 3.19 Å), 6 W (2 at 3.11 and 4 at 3.15 Å) and 4 Zr (2 at 3.23 and 2 at 3.31 Å)", "W": "2 W at 2.65 Å, 4 Al at 2.68 Å and 6 Zr (2 at 3.11 and 4 at 3.15 Å) [icosahedron]", "Al": "2 Al at 2.67 Å, 4 W at 2.68 Å and 6 Zr (4 at 3.10 and 2 at 3.19 Å) [icosahedron]"}, "lowest_mixture_of_other_formulas": [{"formula": "ZrAl2", "space_group": "P6_3/mmc", "share_of_atoms": 0.5, "formation_energy_eV_per_atom": -0.607, "structure_is_from": "the Materials Project"}, {"formula": "ZrW2", "space_group": "Fd-3m", "share_of_atoms": 0.5, "formation_energy_eV_per_atom": -0.135, "structure_is_from": "the Materials Project"}], "energy_above_that_mixture_meV_per_atom": 83}, "notes_on_the_results": {"notes": ["No lower state came from starting with parallel or opposed spins."]}, "run_times": {"relaxation_and_ground_state": ["The learned potential PET-MAD, first guess at the structure, which DFT may not use (6 atoms): 11 s on 4 vCPUs (Intel Xeon).", "r²SCAN single point, 11 runs: from 6 s (6 atoms, 300 k-points, light settings) to 21 s (12 atoms, 150 k-points, spin-polarised, light settings) on 4 vCPUs, summing to 2.0 min.", "r²SCAN single point, 2 runs (12 atoms, 160 k-points, spin-polarised, light settings): 7 to 11 s each on 16 vCPUs (AMD EPYC).", "r²SCAN relaxation (6 atoms, 7×7×7 k-mesh, 5 steps): 15 s on 4 vCPUs (Intel Xeon).", "r²SCAN single point with band energies (6 atoms, 432 k-points, bands at 322 k-points): 13 s on 16 vCPUs (Intel Xeon).", "r²SCAN single point with density of states (6 atoms, 6×6×6 k-mesh, 12×12×12 k-mesh for the density of states): 10 s on 4 vCPUs (Intel Xeon).", "r²SCAN+SOC single point with density of states (6 atoms, 6×6×6 k-mesh, 12×12×12 k-mesh for the density of states): 28 s on 16 vCPUs (Intel Xeon).", "Together these used 26 vCPU-minutes."]}}